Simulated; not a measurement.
{"series": "Fe in the voids of amorphous Ta–N", "what_changes": "the share of N", "about": "These values are gathered from the members' own records, and the series may have further members that aren't given here. A pair of members is compared in the methods that have both. The methods disagree on it if two put it in opposite orders, each by more than any stated margin, and it's otherwise too close to tell if one is within that margin. Signs are counted likewise. A percentage is null where the mean size is within the margin. Agreement between methods doesn't show that they're right.", "quantities": [{"quantity": "the mean solution energy of an extra atom that was put into a void, against its element, in eV", "methods_and_checks": ["Plane-wave PAW DFT, on paths that a learned potential proposed, in cells of 100 to 120 atoms that learned potentials quenched. The other methods are single points on them, and PBEsol's and RPBE's are scaled to their own volumes. This missed its check. It rests on three loose measurements of Cu's activation energy, with a mark of 25% on average. The last probably includes the energy of solution, and our mean top over the element is 58% under it. We found no value that we could use for amorphous Ta–N, Ta–Si–N, Ti–Si–N, W–N or a carbide. In 32 scored cases in metallic glasses the same barrier was on average 53% off, and too low in all. So these single hops' barriers and rates shouldn't be taken for those of long-range diffusion. No solution energy was checked. Sites differ, so in nitrides and carbides a case's mean solution energy has a standard error of about 0.24 eV (34% of its typical size), and its mean barrier one of 0.23 eV (18%). In other hosts those are 0.16 eV (26%) and 0.18 eV (16%)."], "members": [{"member": "amorphous Ta₄N"}, {"member": "amorphous Ta₂N"}, {"member": "amorphous TaN"}, {"member": "amorphous Ta₄N₅"}]}, {"quantity": "the mean barrier of the lowest single hop that was found from where it came to rest, in eV", "methods_and_checks": ["Plane-wave PAW DFT, on paths that a learned potential proposed, in cells of 100 to 120 atoms that learned potentials quenched. The other methods are single points on them, and PBEsol's and RPBE's are scaled to their own volumes. This missed its check. It rests on three loose measurements of Cu's activation energy, with a mark of 25% on average. The last probably includes the energy of solution, and our mean top over the element is 58% under it. We found no value that we could use for amorphous Ta–N, Ta–Si–N, Ti–Si–N, W–N or a carbide. In 32 scored cases in metallic glasses the same barrier was on average 53% off, and too low in all. So these single hops' barriers and rates shouldn't be taken for those of long-range diffusion. No solution energy was checked. Sites differ, so in nitrides and carbides a case's mean solution energy has a standard error of about 0.24 eV (34% of its typical size), and its mean barrier one of 0.23 eV (18%). In other hosts those are 0.16 eV (26%) and 0.18 eV (16%)."], "members": [{"member": "amorphous Ta₄N"}, {"member": "amorphous Ta₂N"}, {"member": "amorphous TaN"}, {"member": "amorphous Ta₄N₅"}]}, {"quantity": "the mean energy at that hop's top, against the guest's element, in eV", "methods_and_checks": ["Plane-wave PAW DFT, on paths that a learned potential proposed, in cells of 100 to 120 atoms that learned potentials quenched. The other methods are single points on them, and PBEsol's and RPBE's are scaled to their own volumes. This missed its check. It rests on three loose measurements of Cu's activation energy, with a mark of 25% on average. The last probably includes the energy of solution, and our mean top over the element is 58% under it. We found no value that we could use for amorphous Ta–N, Ta–Si–N, Ti–Si–N, W–N or a carbide. In 32 scored cases in metallic glasses the same barrier was on average 53% off, and too low in all. So these single hops' barriers and rates shouldn't be taken for those of long-range diffusion. No solution energy was checked. Sites differ, so in nitrides and carbides a case's mean solution energy has a standard error of about 0.24 eV (34% of its typical size), and its mean barrier one of 0.23 eV (18%). In other hosts those are 0.16 eV (26%) and 0.18 eV (16%)."], "members": [{"member": "amorphous Ta₄N"}, {"member": "amorphous Ta₂N"}, {"member": "amorphous TaN"}, {"member": "amorphous Ta₄N₅"}]}]}